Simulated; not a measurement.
{"material": "amorphous SiO₂/largely crystalline HfO₂ with an oxide layer of 50% La and 50% Ta", "family": "dipole layers between amorphous silica and largely crystalline hafnia", "design": {"dopant": "La", "codopant": "Ta", "share": 50}, "added_cations_1e14_per_cm2": {"La": 3.63, "Ta": 3.63}, "method": "Learned potentials made this structure. NEP89 quenched the two films, and PET-MAD relaxed them, and then, with every mass set to 25 u, melted the middle of the stack at 5000 K, held it at 3200 K for 4.5 ps, cooled it to 1400 K in 9 ps and then to 100 K, and relaxed it. r²SCAN at 500 eV (PAW, Γ point, dipole correction) then relaxed it for up to 12 steps, towards 0.12 eV/Å. Atoms tagged 0 stayed where the potentials put them, and those tagged 2 moved as one body. The undoped stacks' and crystalline oxides' values were calculated beforehand in the DFT code, with the same PAW files. A threshold shift is the vacuum step of a blank, which is the same stack with a layer of HfO₂, less this stack's.", "check_against_measurements": "This method missed its check: for six elements, differences between mean shifts were 0.32 V off, where 0.25 was allowed and predicting no change gives 0.44. That supports a large change's direction, and not its size. The other quantities are unchecked.", "limits": "There is no silicon channel, gate metal or fixed charge, and the layer was put at the interface by hand. The potentials have no explicit long-range electrostatics. PET-MAD's energies favour large dipoles more than r²SCAN's do, so it probably exaggerates differences between layers. The slab's free faces can set its gap. The melt's height is fixed by an assumed volume for each oxide, which the added thickness mostly repeats.", "note": "This is one small glass. Its step scatters from glass to glass by 0.6 to 1.2 V, depending on the layer, so only the mean of many is a prediction. A state's shares are as the DFT code divides it among the atoms, and another division would give other shares.", "zero_of_the_shifts": "The blank only adds HfO₂ to HfO₂, which should shift nothing, yet its vacuum step lies 0.26 ± 0.05 V from that of the stack with no layer, for an unknown cause. So the zero of these shifts is unsure by about that much, and those from the blank were mostly more negative than the measured ones.", "threshold_shift_of_all_cells_V": {"mean": -0.384, "standard_error": 0.066, "cells": 128, "mean_from_the_stack_with_no_layer": -0.119}, "r2SCAN": {"vacuum_step_hafnia_less_silica_eV": -0.669, "slab_gap_eV": 3.958, "highest_filled_state_shares": {"O": 0.95, "Si": 0.0, "Hf": 0.05, "Ta": 0.0, "La": 0.0}, "lowest_empty_state_shares": {"O": 0.32, "Si": 0.0, "Hf": 0.09, "Ta": 0.57, "La": 0.02}, "threshold_shift_V": -0.215, "largest_force_left_eV_per_angstrom": 0.105, "dopants": {"La": {"effective_coordination_number": 5.43, "oxygen_bond_angstrom": 2.435, "share_of_its_oxygens_on_Si": 0.35, "share_of_its_oxygens_on_Hf": 0.6}, "Ta": {"effective_coordination_number": 5.07, "oxygen_bond_angstrom": 1.951, "share_of_its_oxygens_on_Si": 0.14, "share_of_its_oxygens_on_Hf": 0.67}}, "Si_O_Si_bridges": 42, "oxygens_on_one_Si": 12, "O_O_bonds": 0}, "structure_from_the_learned_potentials": {"cell_angstrom": [10.5, 10.5, 29.0], "elements": "O Si O O O O Si O O O Si O O Si O O Si Si Si O O Si O O O Si Si O Si O O O Si O O Si Si O O Si O Si O Si O O O O Si Si O O Si O O Si O O Si O O O O O O O Si O O O Si O O O Hf O O O O O Hf O O Hf O O Hf O O O Hf O O O Hf O O O Hf O Hf O O O O O O O O O O O Hf O O Hf Hf Hf O O Hf O O Hf Hf Hf Hf Hf Hf Hf O O O Hf Hf Hf O O O O O O Hf O Ta La O La O O La O O La O Ta O O O Ta O O O O O Ta O O", "tags": "010010001011001101110100101100110100100110001000000100100001011101101111112212221112112212212112212111222112122222112122222121222111111121111212111111111111111111111111", "positions_angstrom": [[7.891, 5.193, 6.16], [7.79, 1.11, 11.195], [6.822, 0.282, 7.89], [1.609, 0.13, 7.841], [1.649, 2.255, 10.039], [0.536, 1.276, 5.719], [8.693, 3.921, 6.825], [8.406, 7.182, 7.862], [3.036, 9.653, 11.384], [0.491, 7.145, 7.754], [8.838, 4.899, 9.892], [7.716, 1.894, 9.754], [2.058, 3.404, 5.211], [9.74, 7.282, 8.8], [9.847, 6.199, 9.944], [6.714, 8.366, 9.658], [4.563, 2.6, 8.099], [1.499, 9.917, 12.13], [5.505, 2.841, 16.598], [2.619, 7.473, 9.727], [5.439, 8.671, 7.594], [9.888, 10.238, 9.937], [3.94, 5.146, 5.072], [1.858, 6.798, 5.481], [1.198, 8.296, 11.968], [4.308, 0.776, 5.77], [2.628, 7.972, 11.244], [1.204, 0.161, 13.476], [6.03, 9.64, 8.744], [7.02, 7.79, 5.688], [5.192, 9.301, 12.76], [4.136, 1.073, 12.642], [7.302, 1.797, 8.156], [10.001, 8.782, 9.329], [4.41, 7.724, 5.326], [0.564, 7.515, 6.158], [6.381, 6.85, 10.187], [9.622, 7.086, 5.53], [4.414, 2.258, 5.022], [2.798, 3.455, 10.306], [8.695, 1.643, 12.399], [1.221, 1.483, 8.643], [6.127, 2.892, 8.197], [3.434, 6.524, 5.808], [9.86, 4.043, 16.884], [3.928, 3.719, 7.145], [5.436, 10.142, 5.413], [4.317, 1.161, 7.362], [8.194, 6.815, 6.281], [3.628, 3.622, 5.556], [8.135, 2.38, 6.872], [7.387, 0.05, 14.865], [0.884, 2.815, 6.14], [3.536, 6.479, 7.418], [10.144, 1.019, 8.942], [1.424, 10.497, 6.219], [8.848, 4.271, 8.385], [2.868, 0.084, 5.482], [5.616, 8.594, 5.977], [9.383, 3.956, 11.037], [0.703, 9.109, 5.9], [4.952, 6.335, 9.622], [2.626, 3.678, 11.885], [5.056, 10.273, 9.93], [10.112, 3.799, 6.051], [4.057, 2.673, 9.63], [3.456, 6.247, 9.013], [1.507, 2.741, 7.656], [3.576, 7.129, 12.18], [8.478, 10.211, 10.699], [4.795, 10.488, 11.587], [2.718, 4.874, 9.496], [6.352, 0.768, 11.866], [4.95, 6.457, 18.373], [10.079, 0.596, 22.449], [8.331, 9.98, 22.162], [10.13, 0.812, 20.26], [6.579, 9.658, 23.974], [8.33, 7.256, 21.97], [8.327, 2.006, 21.962], [6.646, 5.049, 18.632], [5.967, 8.422, 17.308], [3.267, 8.402, 19.518], [4.828, 8.51, 23.551], [4.279, 2.413, 17.641], [2.985, 0.79, 20.222], [1.328, 8.512, 23.554], [1.327, 4.733, 22.164], [6.111, 7.644, 14.825], [4.828, 9.981, 22.159], [8.328, 3.257, 23.548], [4.965, 10.485, 15.738], [8.329, 4.731, 22.162], [3.396, 8.17, 16.195], [8.392, 7.369, 19.941], [3.08, 1.965, 23.918], [3.083, 7.216, 23.927], [1.465, 3.731, 18.183], [6.578, 5.845, 22.453], [5.255, 3.9, 19.414], [4.806, 6.77, 16.258], [0.964, 1.154, 18.01], [4.826, 4.733, 22.163], [6.575, 7.217, 23.922], [6.577, 1.965, 23.916], [0.796, 6.31, 18.184], [6.372, 6.882, 11.848], [4.824, 7.257, 21.967], [2.694, 5.904, 20.132], [4.826, 2.006, 21.962], [10.075, 1.964, 23.921], [1.328, 9.982, 22.162], [3.078, 0.596, 22.447], [1.325, 7.259, 21.972], [3.051, 3.238, 20.072], [8.392, 1.984, 19.868], [8.33, 8.509, 23.553], [3.352, 4.707, 18.702], [3.077, 9.658, 23.974], [1.325, 2.009, 21.964], [4.827, 3.257, 23.548], [10.08, 9.656, 23.978], [10.076, 7.214, 23.93], [1.412, 7.494, 19.796], [10.078, 5.847, 22.456], [1.377, 2.181, 19.797], [1.326, 3.26, 23.55], [6.58, 0.594, 22.446], [3.077, 5.848, 22.455], [10.086, 10.113, 18.365], [0.861, 3.637, 14.515], [8.094, 3.688, 18.841], [6.55, 1.303, 20.351], [1.601, 7.29, 16.536], [6.964, 10.322, 16.882], [4.682, 1.887, 19.77], [6.577, 4.406, 23.976], [6.868, 5.992, 20.36], [10.039, 8.617, 19.742], [10.184, 3.37, 19.957], [6.75, 8.617, 19.969], [10.078, 4.405, 23.978], [5.636, 0.77, 14.124], [3.076, 4.406, 23.978], [5.133, 8.507, 19.062], [0.169, 2.678, 12.338], [8.898, 9.398, 16.832], [3.074, 0.11, 17.056], [6.704, 1.847, 16.949], [10.192, 1.289, 15.66], [3.238, 3.839, 14.192], [8.487, 6.148, 18.289], [3.037, 5.598, 16.689], [9.685, 9.722, 14.657], [4.394, 5.95, 14.31], [5.23, 7.387, 13.222], [5.201, 2.62, 14.96], [1.26, 8.873, 17.798], [8.268, 0.546, 18.478], [0.702, 2.708, 16.201], [5.775, 4.476, 16.749], [10.08, 6.069, 20.343], [5.028, 10.388, 18.592], [7.374, 5.606, 9.97], [0.55, 0.114, 11.022], [10.01, 4.76, 18.608], [0.454, 7.857, 15.138], [2.464, 2.127, 15.822]]}, "structure_after_r2SCAN": {"cell_angstrom": [10.5, 10.5, 29.0], "elements": "O Si O O O O Si O O O Si O O Si O O Si Si Si O O Si O O O Si Si O Si O O O Si O O Si Si O O Si O Si O Si O O O O Si Si O O Si O O Si O O Si O O O O O O O Si O O O Si O O O Hf O O O O O Hf O O Hf O O Hf O O O Hf O O O Hf O O O Hf O Hf O O O O O O O O O O O Hf O O Hf Hf Hf O O Hf O O Hf Hf Hf Hf Hf Hf Hf O O O Hf Hf Hf O O O O O O Hf O Ta La O La O O La O O La O Ta O O O Ta O O O O O Ta O O", "tags": "010010001011001101110100101100110100100110001000000100100001011101101111112212221112112212212112212111222112122222112122222121222111111121111212111111111111111111111111", "positions_angstrom": [[7.891, 5.193, 6.16], [7.793, 1.191, 11.117], [6.822, 0.282, 7.89], [1.609, 0.13, 7.841], [1.637, 2.248, 10.039], [0.536, 1.276, 5.719], [8.693, 3.921, 6.825], [8.406, 7.182, 7.862], [2.978, 9.802, 11.246], [0.491, 7.145, 7.754], [8.798, 4.901, 9.884], [7.802, 1.988, 9.7], [2.058, 3.404, 5.211], [9.74, 7.282, 8.8], [9.813, 6.197, 9.946], [6.662, 8.376, 9.666], [4.563, 2.6, 8.099], [1.484, 9.969, 12.103], [5.259, 3.624, 16.214], [2.591, 7.552, 9.624], [5.439, 8.671, 7.594], [9.819, 10.247, 9.911], [3.94, 5.146, 5.072], [1.858, 6.798, 5.481], [1.291, 8.327, 11.967], [4.308, 0.776, 5.77], [2.674, 8.111, 11.123], [1.226, 0.288, 13.42], [6.03, 9.64, 8.744], [7.02, 7.79, 5.688], [5.267, 9.445, 12.377], [4.048, 1.253, 12.421], [7.302, 1.797, 8.156], [9.957, 8.782, 9.332], [4.41, 7.724, 5.326], [0.564, 7.515, 6.158], [6.365, 6.833, 10.149], [9.622, 7.086, 5.53], [4.414, 2.258, 5.022], [2.749, 3.493, 10.271], [8.745, 1.544, 12.346], [1.221, 1.483, 8.643], [6.127, 2.892, 8.197], [3.434, 6.524, 5.808], [9.611, 4.683, 16.528], [3.928, 3.719, 7.145], [5.436, 10.142, 5.413], [4.317, 1.161, 7.362], [8.194, 6.815, 6.281], [3.628, 3.622, 5.556], [8.135, 2.38, 6.872], [7.152, 0.723, 14.572], [0.884, 2.815, 6.14], [3.536, 6.479, 7.418], [10.142, 1.01, 8.918], [1.424, 10.497, 6.219], [8.848, 4.271, 8.385], [2.868, 0.084, 5.482], [5.616, 8.594, 5.977], [9.277, 3.961, 11.057], [0.703, 9.109, 5.9], [4.922, 6.33, 9.616], [2.54, 3.795, 11.831], [5.044, 10.398, 9.81], [10.112, 3.799, 6.051], [4.033, 2.719, 9.624], [3.426, 6.277, 9.005], [1.507, 2.741, 7.656], [3.725, 7.267, 11.938], [8.347, 10.244, 10.58], [4.787, 10.693, 11.422], [2.662, 4.908, 9.454], [6.283, 1.104, 11.71], [4.732, 7.216, 18.064], [9.873, 1.36, 22.016], [8.125, 10.744, 21.73], [9.93, 1.558, 19.827], [6.373, 10.422, 23.541], [8.124, 8.02, 21.538], [8.121, 2.77, 21.53], [6.461, 5.796, 18.239], [5.697, 9.183, 16.963], [2.969, 9.173, 19.01], [4.622, 9.274, 23.119], [4.038, 3.19, 17.246], [2.742, 1.551, 19.754], [1.122, 9.276, 23.122], [1.122, 5.498, 21.732], [6.156, 8.084, 14.637], [4.622, 10.745, 21.727], [8.122, 4.021, 23.116], [4.748, 11.236, 15.384], [8.123, 5.495, 21.73], [3.176, 8.88, 15.741], [8.184, 8.129, 19.505], [2.874, 2.729, 23.486], [2.877, 7.98, 23.494], [1.232, 4.553, 17.872], [6.372, 6.609, 22.021], [5.087, 4.625, 19.024], [4.61, 7.522, 15.978], [0.632, 1.989, 17.534], [4.62, 5.497, 21.731], [6.369, 7.981, 23.489], [6.372, 2.729, 23.484], [0.57, 7.106, 17.783], [6.501, 6.865, 11.799], [4.619, 8.022, 21.534], [2.494, 6.664, 19.749], [4.62, 2.771, 21.53], [9.869, 2.728, 23.489], [1.122, 10.746, 21.729], [2.872, 1.36, 22.015], [1.119, 8.024, 21.54], [2.858, 3.995, 19.693], [8.193, 2.745, 19.456], [8.124, 9.274, 23.12], [3.169, 5.457, 18.334], [2.871, 10.422, 23.542], [1.119, 2.773, 21.532], [4.621, 4.021, 23.116], [9.874, 10.42, 23.545], [9.87, 7.978, 23.498], [1.194, 8.21, 19.427], [9.872, 6.611, 22.024], [1.169, 2.962, 19.39], [1.121, 4.024, 23.118], [6.374, 1.358, 22.014], [2.871, 6.612, 22.023], [9.858, 10.86, 17.951], [0.58, 4.39, 14.21], [7.896, 4.449, 18.463], [6.353, 2.052, 19.92], [1.368, 8.025, 16.116], [6.719, 11.073, 16.555], [4.481, 2.64, 19.354], [6.372, 5.17, 23.544], [6.673, 6.764, 19.941], [9.862, 9.358, 19.3], [9.964, 4.129, 19.598], [6.565, 9.399, 19.556], [9.872, 5.169, 23.546], [5.476, 1.584, 13.845], [2.87, 5.17, 23.546], [4.9, 9.27, 18.716], [0.143, 2.798, 12.415], [8.61, 10.074, 16.505], [2.822, 0.824, 16.634], [6.465, 2.616, 16.488], [10.007, 1.991, 14.974], [2.904, 4.709, 14.01], [8.285, 6.898, 17.871], [2.8, 6.329, 16.364], [9.357, 10.186, 14.313], [4.299, 6.535, 14.186], [5.356, 7.678, 13.014], [4.921, 3.426, 14.579], [0.948, 9.756, 17.122], [8.078, 1.369, 18.016], [0.385, 3.355, 15.826], [5.541, 5.243, 16.407], [9.867, 6.812, 19.924], [4.811, 11.145, 18.22], [7.325, 5.583, 9.864], [0.411, 0.074, 11.057], [9.823, 5.495, 18.222], [0.124, 8.282, 14.728], [2.192, 2.872, 15.454]]}, "run_times": ["melt and quench of 2 cells with the learned potential PET-MAD, 64 runs (168 atoms): 2,310 to 6,753 s each on 4 vCPUs (AMD EPYC, Intel Xeon).", "r²SCAN relaxation, 128 runs (168 atoms): 128 to 709 s each on 16 vCPUs (AMD EPYC, Intel Xeon).", "HSE06 single point, 4 runs (168 atoms): 451 to 754 s each on 16 vCPUs (AMD EPYC)."]}